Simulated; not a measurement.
{"material": "amorphous P₀.₈Hf₀.₂O₂.₄ on GaN", "family": "amorphous insulators on GaN and silicon carbide", "design": {"channel": "GaN", "host": "P", "guest": "Hf", "share": 0.2, "nitrogen": 0}, "what": "one cell of amorphous P₀.₈Hf₀.₂O₂.₄", "formula": "Hf6O72P24", "method": "Quenched from the melt with the learned potential PET-MAD, which also gave the vibrations, and relaxed with its cell in r²SCAN (our DFT code). The gap with vibrations is from one snapshot, so its difference from the gap at rest is noisy. A gap is at Γ. It passes over one filled level for every 20 anions, and up to as many empty ones that are spread over fewer than ten atoms. The optical permittivity is from r²SCAN in VASP.", "check_against_measurements": {"summary": "Barriers for holes were compared with 18 photoemission values from three groups, mostly of simple oxides on GaN. A change of insulator within one group's values was 0.63 eV off, against 1.03 eV for predicting no change, but among the metal oxides alone it was hardly better than predicting no change. Barriers for electrons failed the same check (1.6 eV off, no better than no change), and oxynitrides, the interface's own dipole and the other properties are unchecked.", "properties": {"barrier for holes": {"bar": "missed, with an error in a change of 0.63 eV, where 0.5 was allowed and predicting no change gives 1.03", "least_change_taken_as_resolved": "0.65 eV"}}, "failed": {"barrier for electrons": "an error in a change of 1.63 eV, against a bar of 0.50 and 1.60 for predicting no change"}}, "known_limit": "Against 12 measured cases on GaN and SiC, ten of this method's conduction edges were within about 0.8 eV, as often high as low. MgO's was about 3 eV too low, and that of an oxide of Al and Ti 1.5 eV too high. So a change in the barrier for electrons between insulators was no better than predicting none.", "caveats": ["By our own rule, a cell is partly crystallised if its cations' strongest Bragg peak is over half a perfect crystal's. Glassy ones have 0.15 to 0.4 of it, and some lie between.", "The hybrid's gaps of these glasses can miss those of real films by about 2 eV either way. Silica's is 9.9 eV against a measured 8.9 (Afanas'ev and Stesmans, 2000), and MgO's barriers on GaN are 2.3 eV for holes and 0.1 for electrons, against a measured 1.2 and 2.8 (Supardan and colleagues, 2019)."], "quench_ps": 14.4, "partly_crystallised": false, "density_g_cm3": 2.993, "optical_permittivity_zz": 2.306, "gap_ev": {"r2scan": 5.564, "hse06": 6.747, "dielectric_dependent_pbe0": 9.5, "dielectric_dependent_pbe0_with_vibrations": 9.069}, "cations": {"Hf": {"anions_around": 6.5, "median_bond_angstrom": 2.131}, "P": {"anions_around": 4.0, "median_bond_angstrom": 1.546}}, "largest_force_left_ev_angstrom": 0.051, "structure_from_learned_potential": {"lattice_angstrom": [[11.858, 0.0, 0.0], [0.0, 11.858, 0.0], [0.0, 0.0, 11.858]], "sites_fractional": [["Hf", 0.138, 0.3095, 0.0826], ["O", 0.1822, 0.4842, 0.0365], ["P", 0.9481, 0.5415, 0.5395], ["O", 0.9286, 0.8775, 0.3609], ["P", 0.4875, 0.2966, 0.406], ["O", 0.0321, 0.1805, 0.1496], ["O", 0.8049, 0.259, 0.3518], ["P", 0.4446, 0.5526, 0.6904], ["O", 0.8637, 0.2844, 0.6945], ["O", 0.8805, 0.4182, 0.8429], ["O", 0.007, 0.1691, 0.8328], ["P", 0.9309, 0.4606, 0.9551], ["O", 0.9548, 0.1134, 0.3333], ["O", 0.0648, 0.5537, 0.4893], ["O", 0.3936, 0.001, 0.309], ["P", 0.4952, 0.8173, 0.95], ["P", 0.4522, 0.0981, 0.2653], ["P", 0.9485, 0.8623, 0.241], ["Hf", 0.6749, 0.0243, 0.949], ["Hf", 0.697, 0.7791, 0.1271], ["O", 0.7453, 0.7365, 0.9578], ["O", 0.405, 0.5709, 0.5545], ["O", 0.0917, 0.621, 0.2743], ["O", 0.3092, 0.3105, 0.1018], ["O", 0.9596, 0.9819, 0.1711], ["O", 0.2058, 0.1522, 0.7696], ["O", 0.727, 0.632, 0.4122], ["O", 0.2605, 0.7195, 0.1778], ["O", 0.753, 0.4698, 0.6806], ["Hf", 0.0213, 0.4729, 0.3294], ["O", 0.4617, 0.2538, 0.9694], ["O", 0.3717, 0.7751, 0.9144], ["P", 0.7907, 0.5059, 0.1473], ["P", 0.928, 0.0576, 0.8259], ["O", 0.7174, 0.9051, 0.8325], ["O", 0.6955, 0.9381, 0.0869], ["O", 0.6003, 0.7488, 0.5119], ["P", 0.1397, 0.707, 0.1934], ["P", 0.5965, 0.2488, 0.9337], ["O", 0.399, 0.2145, 0.7164], ["P", 0.7019, 0.7782, 0.8448], ["O", 0.8823, 0.4734, 0.4536], ["O", 0.4901, 0.0474, 0.5912], ["P", 0.9152, 0.222, 0.4008], ["O", 0.9037, 0.1703, 0.5236], ["O", 0.8685, 0.0793, 0.7028], ["O", 0.5664, 0.7616, 0.8511], ["O", 0.7111, 0.6019, 0.1594], ["O", 0.428, 0.4364, 0.7241], ["P", 0.4294, 0.1517, 0.6], ["O", 0.3562, 0.6399, 0.7515], ["O", 0.9751, 0.3689, 0.0264], ["O", 0.9649, 0.4617, 0.6547], ["O", 0.5115, 0.6158, 0.3714], ["O", 0.8814, 0.6402, 0.5845], ["P", 0.2672, 0.2305, 0.6803], ["O", 0.5802, 0.1083, 0.263], ["O", 0.6498, 0.1859, 0.0418], ["O", 0.6044, 0.3061, 0.3646], ["P", 0.1313, 0.5848, 0.9857], ["P", 0.4258, 0.2624, 0.0958], ["O", 0.0821, 0.6724, 0.0677], ["O", 0.8355, 0.5235, 0.0159], ["O", 0.1139, 0.3854, 0.2263], ["O", 0.8229, 0.1425, 0.1686], ["O", 0.5577, 0.6097, 0.6962], ["O", 0.5318, 0.7665, 0.0602], ["O", 0.7421, 0.7167, 0.7414], ["P", 0.8585, 0.4129, 0.7128], ["O", 0.4312, 0.4193, 0.4071], ["P", 0.9417, 0.1083, 0.1991], ["Hf", 0.7027, 0.6247, 0.5967], ["O", 0.701, 0.1778, 0.6011], ["P", 0.8196, 0.1746, 0.6276], ["O", 0.2944, 0.1527, 0.5708], ["P", 0.6236, 0.7043, 0.3925], ["O", 0.836, 0.0817, 0.9118], ["O", 0.7384, 0.3902, 0.1525], ["O", 0.4097, 0.2155, 0.3393], ["P", 0.3438, 0.6461, 0.8843], ["O", 0.6005, 0.1504, 0.8503], ["O", 0.4024, 0.5621, 0.9504], ["P", 0.4907, 0.5261, 0.4648], ["O", 0.9924, 0.9538, 0.8248], ["O", 0.0085, 0.3061, 0.4031], ["O", 0.1637, 0.1418, 0.9826], ["O", 0.624, 0.7793, 0.2905], ["O", 0.6439, 0.3586, 0.9062], ["O", 0.0209, 0.5506, 0.9143], ["O", 0.0739, 0.8208, 0.2111], ["Hf", 0.6839, 0.2406, 0.2153], ["O", 0.2069, 0.6476, 0.8974], ["O", 0.4799, 0.2577, 0.5312], ["P", 0.1312, 0.1957, 0.8735], ["O", 0.518, 0.3171, 0.1633], ["O", 0.2141, 0.3379, 0.658], ["O", 0.8961, 0.5098, 0.219], ["O", 0.4111, 0.1356, 0.1418], ["O", 0.5984, 0.4917, 0.5195], ["O", 0.866, 0.792, 0.1721], ["O", 0.14, 0.3211, 0.8909], ["O", 0.5072, 0.943, 0.9414]]}, "structure_after_r2scan": {"lattice_angstrom": [[11.901, -0.342, -0.12], [-0.342, 11.899, 0.229], [-0.12, 0.229, 11.636]], "sites_fractional": [["Hf", 0.1437, 0.3232, 0.088], ["O", 0.1799, 0.4965, 0.0316], ["P", 0.939, 0.5346, 0.527], ["O", 0.9639, 0.8659, 0.3645], ["P", 0.4942, 0.2762, 0.4204], ["O", 0.0351, 0.1956, 0.1662], ["O", 0.8065, 0.26, 0.3616], ["P", 0.4403, 0.5456, 0.6987], ["O", 0.8009, 0.2722, 0.6927], ["O", 0.8888, 0.3931, 0.8339], ["O", 0.0084, 0.1836, 0.8281], ["P", 0.9306, 0.4511, 0.9446], ["O", 0.9528, 0.1202, 0.3499], ["O", 0.0612, 0.5527, 0.4937], ["O", 0.3935, 0.9846, 0.3129], ["P", 0.4964, 0.8219, 0.9367], ["P", 0.4507, 0.088, 0.272], ["P", 0.9577, 0.8676, 0.2398], ["Hf", 0.6734, 0.0339, 0.9468], ["Hf", 0.6973, 0.7779, 0.1206], ["O", 0.7436, 0.7459, 0.9496], ["O", 0.4049, 0.5508, 0.5577], ["O", 0.1041, 0.6434, 0.2651], ["O", 0.3149, 0.3135, 0.1066], ["O", 0.9591, 0.9951, 0.1822], ["O", 0.205, 0.1572, 0.7799], ["O", 0.7219, 0.6335, 0.4183], ["O", 0.258, 0.7501, 0.1425], ["O", 0.7449, 0.4747, 0.6989], ["Hf", 0.0332, 0.4898, 0.3208], ["O", 0.4619, 0.254, 0.9744], ["O", 0.3725, 0.7813, 0.8967], ["P", 0.8012, 0.5071, 0.1346], ["P", 0.9269, 0.0703, 0.8373], ["O", 0.7204, 0.9222, 0.828], ["O", 0.6966, 0.9388, 0.0828], ["O", 0.5857, 0.7358, 0.5069], ["P", 0.1403, 0.7272, 0.1695], ["P", 0.596, 0.2557, 0.94], ["O", 0.4009, 0.217, 0.7294], ["P", 0.7015, 0.7945, 0.8352], ["O", 0.8796, 0.4868, 0.4221], ["O", 0.4886, 0.0313, 0.6538], ["P", 0.9202, 0.2329, 0.4078], ["O", 0.9164, 0.1952, 0.54], ["O", 0.8719, 0.0777, 0.708], ["O", 0.5661, 0.775, 0.8359], ["O", 0.7267, 0.6021, 0.1445], ["O", 0.4145, 0.434, 0.7481], ["P", 0.4339, 0.1345, 0.6312], ["O", 0.3557, 0.6387, 0.7425], ["O", 0.9789, 0.3677, 0.0254], ["O", 0.9374, 0.4292, 0.6285], ["O", 0.509, 0.5904, 0.3696], ["O", 0.8787, 0.6242, 0.5853], ["P", 0.2722, 0.2232, 0.6805], ["O", 0.5785, 0.1036, 0.2686], ["O", 0.6488, 0.1876, 0.0481], ["O", 0.6082, 0.2996, 0.3755], ["P", 0.1262, 0.5911, 0.9728], ["P", 0.4267, 0.2619, 0.1022], ["O", 0.0751, 0.6762, 0.0501], ["O", 0.8331, 0.5108, 0.996], ["O", 0.1283, 0.4034, 0.2281], ["O", 0.8245, 0.1485, 0.1772], ["O", 0.5565, 0.6022, 0.7044], ["O", 0.5319, 0.7652, 0.048], ["O", 0.7405, 0.7385, 0.7298], ["P", 0.8373, 0.3977, 0.7083], ["O", 0.4318, 0.3916, 0.4264], ["P", 0.9422, 0.1183, 0.2119], ["Hf", 0.7001, 0.6254, 0.6032], ["O", 0.7109, 0.1201, 0.5661], ["P", 0.8144, 0.1591, 0.6216], ["O", 0.3025, 0.1299, 0.5886], ["P", 0.6143, 0.6919, 0.3902], ["O", 0.8342, 0.1023, 0.9154], ["O", 0.7457, 0.392, 0.1593], ["O", 0.4133, 0.1962, 0.3524], ["P", 0.3393, 0.6514, 0.8758], ["O", 0.5997, 0.1655, 0.8505], ["O", 0.3923, 0.5721, 0.9532], ["P", 0.4903, 0.5054, 0.4737], ["O", 0.9858, 0.9679, 0.8561], ["O", 0.013, 0.3209, 0.3976], ["O", 0.1539, 0.1546, 0.9926], ["O", 0.615, 0.7626, 0.2808], ["O", 0.6449, 0.3689, 0.9167], ["O", 0.0183, 0.5474, 0.8986], ["O", 0.0707, 0.8349, 0.1788], ["Hf", 0.6865, 0.2406, 0.2236], ["O", 0.2032, 0.655, 0.8813], ["O", 0.4984, 0.2251, 0.5454], ["P", 0.1322, 0.2091, 0.8774], ["O", 0.5227, 0.3141, 0.1711], ["O", 0.224, 0.3233, 0.6318], ["O", 0.9153, 0.5183, 0.1943], ["O", 0.4046, 0.1341, 0.1494], ["O", 0.5985, 0.4808, 0.533], ["O", 0.8609, 0.8034, 0.1798], ["O", 0.1512, 0.3339, 0.8861], ["O", 0.5092, 0.9482, 0.9318]]}, "run_times": ["r²SCAN and HSE06 on the channel's crystal in our DFT code (4 atoms): 11 s on 16 vCPUs (Intel Xeon).", "melt, quench and vibrations of the glass with PET-MAD, 6 runs (102 atoms): 901 to 1,815 s each on 4 vCPUs (AMD EPYC, Intel Xeon).", "r²SCAN relaxation of the glass in our DFT code, 6 runs (102 atoms): 179 to 1,545 s each on 16 vCPUs (AMD EPYC, Intel Xeon).", "levels of the glass in our DFT code, once with HSE06 and twice with dielectric-dependent PBE0, 6 runs (102 atoms): 426 to 597 s each on 16 vCPUs (Intel Xeon).", "melt and quench of the insulator on the channel with PET-MAD, 10 runs (296 atoms): 1,291 to 1,696 s each on 16 vCPUs (AMD EPYC, Intel Xeon).", "r²SCAN relaxation of the stack in our DFT code, 10 runs (386 atoms): 593 to 1,835 s each on 16 vCPUs (AMD EPYC, Intel Xeon)."]}